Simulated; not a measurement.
{"formula": "Nd3CuGeS7", "space_group": "P6_3", "property": "surface energy and band edges", "of": {"face": "(1 0 -1 0)", "termination": "S, with S at 0.55 Å and Nd at 1.08 Å beneath it as cut"}, "method": {"name": "r²SCAN on a slab, with HSE06 for the band edges that are marked so", "program": "our DFT code", "known_error": "In our tests on ten faces, ionisation energies were on average 0.4 eV off in HSE06 and 0.8 in r²SCAN, and up to 1.1 and 1.7 too low (MgO), and seven faces' affinities 0.3 and 0.4 eV off on average, and up to 0.9 and 1.2; the surface energy is untested."}, "notes": ["The cut breaks 13.4 Nd–S (2.89 to 3.05 Å) bonds per nm², for the two new faces together.", "The band edges leave out the 4f levels of Nd, which may really lie in the gap and set the ionisation energy or the affinity.", "The slab is bare and stoichiometric. A learned potential (PET-OMat) chose its cut and starting positions, from which r²SCAN relaxed it, with its middle held. A reconstruction may have been missed.", "The remaining notes are on the crystal's structure and ground state.", "Nd is calculated as trivalent, with its 4f electrons held in the core, so their moment and levels are left out. Its PAW file is pslibrary's, regenerated with an added f projector that was set by agreement with VASP.", "r²SCAN puts Cu's and Ag's filled d levels too high, so such a compound's gap is typically 0.6 to 1.1 eV too narrow, and can close."], "values": {"surface_energy_J_per_m2": 0.68, "ionisation_energy_eV": 5.72, "electron_affinity_eV": 3.8, "ionisation_energy_hse06_eV": 6.19, "electron_affinity_hse06_eV": 3.6, "gap_at_face_eV": 1.93, "tensile_surface_stress_averaged_over_directions_N_per_m": 0.9, "outer_atoms_move_out_from_slab_middle_A": {"S": -0.03}}, "structure": {"cell": {"a": 10.191, "c": 5.857}, "sites": [["Nd", "6c", 0.1276, 0.3567, 0], ["Cu", "2a", 0, 0, 0.4686], ["Ge", "2b", "1/3", "2/3", 0.5832], ["S", "2b", "1/3", "2/3", 0.2106], ["S", "6c", 0.0905, 0.2514, 0.4795], ["S", "6c", 0.1051, 0.5838, 0.7354]], "relaxed_in": "r²SCAN", "starting_structure": "a calculated one from the Materials Project", "slab": {"atoms": 72, "thickness_A": 26.5, "surface_cell": {"a": 5.86, "b": 10.19, "gamma": 90.0}}}, "ground_state": {"method": "r²SCAN", "program": "our DFT code", "energy_above_hull_meV_per_atom": 0, "magnetic_order_without_4f_moments": "none"}, "run_times": {"this_property": ["The learned potential PET-OMat, first guess at the structure, which DFT may not use (24 atoms): 10 s on 4 vCPUs (AMD EPYC).", "The learned potential PET-OMat, screening and relaxations of candidate slabs, 5 runs (at most 128 atoms): from 70 s (1 face) to 6.8 min (13 faces) on 16 vCPUs, summing to 14 min.", "Our DFT code, r²SCAN relaxation in a fixed cell, 6 runs (cell with vacuum): from 34 s (48 atoms, 6 k-points, 5 steps) to 62 s (72 atoms, 6 k-points, 5 steps) on 16 vCPUs (Intel Xeon), summing to 5.2 min.", "Our DFT code, r²SCAN single point, 23 runs: from 17 s (48 atoms, 6 k-points, cell with vacuum) to 32 min (120 atoms, 30 k-points, cell with vacuum) on 16 vCPUs, summing to 2.1 h.", "Our DFT code, r²SCAN single point, 7 runs: from 19 s (24 atoms, 20 k-points) to 1.7 min (48 atoms, 3 k-points, cell with vacuum) on 4 vCPUs (Intel Xeon), summing to 7.3 min.", "Our DFT code, r²SCAN single point with band energies, 3 runs (72 atoms, 8 k-points, bands at 18 k-points, cell with vacuum): 2.4 to 4.6 min each on 16 vCPUs (Intel Xeon), summing to 10 min.", "Our DFT code, r²SCAN single point with band energies, 2 runs (24 atoms, bands at 1 k-point): 14 s (16 k-points) and 30 s (36 k-points) on 4 vCPUs (Intel Xeon).", "Our DFT code, HSE06 single point with band energies (24 atoms, 36 k-points, bands at 3 k-points): 5.1 min on 16 vCPUs (Intel Xeon).", "Our DFT code, HSE06 single point, 3 runs (48 atoms, cell with vacuum): from 13 min (3 k-points) to 52 min (6 k-points) on 16 vCPUs (Intel Xeon), summing to 82 min.", "Together these used 66 vCPU-hours.", "These runs were for 9 cuts of its faces together."]}}